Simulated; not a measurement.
{"formula": "Ag2CrV2S6", "space_group": "C2/m", "property": "magnetic ground state among collinear orders", "method": {"name": "r²SCAN", "program": "dft", "known_error": "On insulators without a U in our tests, it told rightly whether a magnet has a net moment or is an antiferromagnet in 124 of 135, missed measured ordered moments by 0.4 μB on average, and gave an order to 9 of 22 that really have none. Its competing phases and elements may have used any of our builds. Put on one zero, their energies agreed within 0.13 meV per atom in nine of ten, but about one magnetic run in fifty ended in another state."}, "notes": ["The moments are spins alone, and a site's is that within a sphere whose radius is about 0.4 of its atom's shortest bond.", "A label such as S1 counts that element's sites, in the structure's order."], "caution": "Some of these results are doubtful; see the notes after them.", "structure": {"cell": {"a": 5.839, "b": 10.261, "c": 7.54, "beta": 104.27}, "sites": [["Ag", "4g", 0, 0.1646, 0], ["Cr", "2c", 0, 0, 0.5], ["V", "4h", 0, 0.3583, 0.5], ["S", "4i", 0.3922, 0, 0.703], ["S", "8j", 0.1058, 0.1708, 0.3228]], "relaxed_in": "r²SCAN", "starting_structure": "a calculated one from the Alexandria database"}, "values": {"magnetic_order": "antiferromagnetic", "kind_of_order_is_decided_in_this_method": true, "net_moment_μB_per_formula_unit": 0.0, "site_moments_μB": {"Cr": [2.52, -2.52], "V": [1.31, -1.31], "S1": [0.06, -0.06]}, "list_of_orders": [{"order": "the ground state's order (spins opposed in none of the V–V pairs at 2.91 Å, all of the Cr–V pairs at 3.26 Å, all of the V–V pairs at 3.67 Å and all of the Cr–V pairs at 7.53 Å)", "energy_meV_per_magnetic_atom": -52}, {"order": "spins opposed in none of the V–V pairs at 2.91 Å, all of the Cr–V pairs at 3.26 Å, all of the V–V pairs at 3.67 Å and none of the Cr–V pairs at 7.53 Å", "energy_meV_per_magnetic_atom": -52}, {"order": "Cr opposed to V (spins opposed in none of the V–V pairs at 2.91 Å, all of the Cr–V pairs at 3.26 Å, none of the V–V pairs at 3.67 Å and all of the Cr–V pairs at 7.53 Å)", "energy_meV_per_magnetic_atom": -46}, {"order": "parallel spins", "energy_meV_per_magnetic_atom": 0}, {"order": "spins opposed in all of the V–V pairs at 2.91 Å, half of the Cr–V pairs at 3.26 Å, half of the V–V pairs at 3.67 Å and half of the Cr–V pairs at 7.53 Å (1.0 μB on V)", "energy_meV_per_magnetic_atom": 87}]}, "ground_state": {"method": "r²SCAN", "program": "dft", "energy_above_hull_meV_per_atom": 34}, "notes_on_the_results": {"notes": ["By their coarse meshes of k-points, the list's energies can be several meV off.", "Spins are parallel out to 2.91 Å, and opposed in all of the Cr–V pairs at 3.26 Å and in all of the V–V pairs at 3.67 Å. The spins form alternating (100) layers, 2.8 Å apart.", "This is the lowest state found from 20 collinear starts. The list's distances and energies, per Cr or V atom, are from rougher runs with fewer k-points, on one structure close to the final one. With the two compared states relaxed and with the full k-points, this state lies 24 meV per Cr or V atom below parallel spins. The list leaves out further states, from −0.2 up.", "Calculated moments can open a gap as narrow as this crystal's in one that is really a metal, as r²SCAN's do in TaSe₂, though a real gap may also be wider."]}}